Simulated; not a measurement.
{"formula": "CaZr5N6", "space_group": "C2/m", "property": "band gap", "method": {"name": "HSE06, without phonons or spin–orbit coupling", "program": "dft", "known_error": "In our tests HSE06 closed several narrow gaps, of up to 0.3 eV, and an optical one of 0.75 eV. A zero can also be false where the real crystal has a lower symmetry."}, "notes": ["The calculation keeps the crystal's symmetry, so it could miss a gap that needs orbitals or charges to order, or atoms to pair."], "structure": {"cell": {"a": 5.659, "b": 9.785, "c": 5.662, "beta": 109.54}, "sites": [["Ca", "2a", 0, 0, 0], ["Zr", "2d", 0, 0.5, 0.5], ["Zr", "4g", 0, 0.3344, 0], ["Zr", "4h", 0, 0.1638, 0.5], ["N", "4i", 0.2577, 0, 0.7471], ["N", "8j", 0.2423, 0.3288, 0.7409]], "relaxed_in": "r²SCAN", "starting_structure": "a calculated one from the Alexandria database"}, "values": {"band_gap_eV": 0.0}, "ground_state": {"method": "r²SCAN", "program": "dft", "energy_above_hull_meV_per_atom": 14, "band_gap_eV": 0.0, "magnetic_order": "none"}, "run_times": {"this_property": ["HSE06 single point with band energies (12 atoms, 5×5×5 k-mesh, bands at 9 k-points): 27 s on 16 vCPUs (AMD EPYC)."]}}